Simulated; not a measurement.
{"formula": "Ni4Ge3Te", "space_group": "Pmm2", "property": "Bader charges", "method": {"name": "r²SCAN, with Bader's analysis of the density", "program": "our DFT code", "known_error": "In our tests on over 100 crystals, our DFT code's and VASP's mean charges of an element differed by 0.01 e in the median, and by about 0.3 e at most, in perchlorates, where our DFT code's match a calculation with all the electrons."}, "notes": ["Sites are numbered by element in the order of the structure's list, and are given only where an element's atoms differ by 0.05 e or more.", "A Bader charge is not an oxidation state: in a salt it's usually smaller, and in an alloy it also counts how the atoms share the space.", "Our own script averages the atoms' charges, and gives any maximum of the density on a bond between two like atoms of a non-metal or metalloid to those atoms.", "Electrons between the atoms, as in an electride, count as an atom's unless the density has a maximum there.", "The values leave out spin–orbit coupling."], "structure": {"cell": {"a": 3.712, "b": 4.965, "c": 6.409}, "sites": [["Ni", "2g", 0, 0.2419, 0], ["Ni", "2h", 0.5, 0.2493, 0.4805], ["Ge", "1a", 0, 0, 0.6457], ["Ge", "1b", 0, 0.5, 0.3238], ["Ge", "1c", 0.5, 0, 0.1627], ["Te", "1d", 0.5, 0.5, 0.8246]], "relaxed_in": "r²SCAN", "starting_structure": "a calculated one from the Open Quantum Materials Database"}, "values": {"mean_charges_e": {"Ni": -0.14, "Ge": 0.18, "Te": 0.02}, "charges_of_unlike_sites_e": {"Ge1": 0.16, "Ge2": 0.16, "Ge3": 0.22}, "mean_basin_volumes_Å3": {"Ni": 12.1, "Ge": 16.1, "Te": 21.4}}, "ground_state": {"method": "r²SCAN", "program": "our DFT code", "energy_above_hull_meV_per_atom": 66, "magnetic_order": "none"}, "notes_on_the_results": {"notes": ["The remaining notes are on the crystal's structure and ground state.", "The crystal's relaxation began in space group Pm with 8 atoms in the primitive cell, and ended within 0.03 Å of the higher symmetry of space group Pmm2."]}, "run_times": {"this_property": ["Our DFT code, r²SCAN single point with Bader charges (8 atoms, 700 k-points): 23 s on 16 vCPUs (AMD EPYC)."]}}